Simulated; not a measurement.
{"formula": "Ba2IrO4", "space_group": "I4/mmm", "property": "surface energy and work function", "of": {"face": "(1 1 0)", "termination": "half a plane of O, with Ba2IrO2 at 1.42 Å beneath it as cut"}, "method": {"name": "r²SCAN on a slab", "program": "dft"}, "notes": ["The cut leaves half of one plane on each side, and a face that ends in a whole plane can have very different values.", "The cut breaks 21.1 Ba–O (2.79 to 2.84 Å) and 5.3 Ir–O (2.01 Å) bonds per nm², for the two new faces together.", "The slab is bare and stoichiometric. A learned potential (PET-OMat) chose its cut and starting positions, from which r²SCAN relaxed it.", "The values leave out spin–orbit coupling.", "The remaining notes are on the crystal's structure and ground state.", "Without a U, r²SCAN can turn an insulating oxide or halide with moments into a metal.", "The magnetic orders were compared without spin–orbit coupling, which is strong on Ir, and can change which is lowest.", "r²SCAN can give a metal moments that are too large, or that the real one lacks, and can choose the wrong order."], "caution": "Some of these results are doubtful; see the notes after them.", "values": {"surface_energy_J_per_m2": null, "work_function_eV": null}, "structure": {"cell": {"a": 4.013, "c": 13.364}, "sites": [["Ba", "4e", 0, 0, 0.3547], ["Ir", "2a", 0, 0, 0], ["O", "4c", 0, 0.5, 0], ["O", "4e", 0, 0, 0.1544]], "relaxed_in": "r²SCAN", "starting_structure": "a calculated one from the Materials Project", "slab": {"atoms": 28, "thickness_A": 11.4, "surface_cell": {"a": 5.68, "b": 7.26, "gamma": 113.0}}}, "ground_state": {"method": "r²SCAN", "program": "dft", "energy_above_hull_meV_per_atom": 14, "magnetic_order": "ferromagnetic", "kind_of_order_is_decided_in_this_method": false}, "notes_on_the_results": {"notes": ["The slab, or the cell that it's set against, may not have kept the crystal's state of spins and orbitals. So its figures are unreliable, and none is given as a value.", "The remaining notes are on the crystal's structure and ground state.", "The magnetic order is undecided, since the lowest states are too close to rank with confidence.", "Spin–orbit coupling takes the ground state's largest spin moment from 0.41 to 0.21 μB."], "on_the_method": {"known_error": "None applies, since it gives no value."}}, "run_times": {"this_property": ["The learned potential PET-OMat, first guess at the structure, which DFT may not use (7 atoms): 10 s on 4 vCPUs (AMD EPYC).", "The learned potential PET-OMat, screening and relaxations of candidate slabs, 3 runs (at most 96 atoms): from 41 s (1 face) to 3.5 min (13 faces) on 16 vCPUs (Intel Xeon), summing to 5.1 min.", "r²SCAN relaxation in a fixed cell, 5 runs (spin-polarised, cell with vacuum): from 2.9 min (28 atoms, 49 k-points, 7 steps) to 36 min (42 atoms, 25 k-points, 9 steps) on 16 vCPUs, summing to 84 min.", "r²SCAN single point, 8 runs (spin-polarised): from 57 s (7 atoms, 2,300 k-points) to 21 min (42 atoms, 56 k-points, cell with vacuum) on 16 vCPUs, summing to 42 min.", "Together these used 35 vCPU-hours.", "These runs were for 4 cuts of its faces together."]}}